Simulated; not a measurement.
{"formula": "SrUSn2S6", "space_group": "R3", "property": "refractive index and optical absorption", "method": {"name": "r²SCAN+rVV10 by independent particles, moved to HSE06's gap, without excitons, local fields, phonons or spin–orbit coupling", "program": "dft", "known_error": "In our tests on 54 crystals with direct gaps over 1.2 eV, it missed the refractive index measured below the gap by 3% on average, while Abbe numbers were about a quarter too high, and absorption near the edge was often only half the measured."}, "notes": ["The onsets share the error of HSE06's gap. In our three tests on gaps that end in an empty f level, HSE06 without spin–orbit coupling lay 0 to 1.1 eV above the measured optical gap.", "The remaining notes are on the crystal's structure and ground state.", "The ground state's two gaps alone don't show whether spin–orbit coupling has inverted the bands.", "With spin–orbit coupling a gap in r²SCAN+rVV10 is usually too narrow, unless the bands are inverted, so it needn't be nearer the real one than the gap without."], "caution": "Some of these results are doubtful; see the notes after them.", "values": {"refractive_index_at_long_wavelengths": 3.09, "electronic_permittivity": 9.53, "refractive_index_at_589_nm": 2.58, "refractive_index_at_589_nm_by_polarisation": {"across c": 2.78, "along c": 2.17}, "birefringence_at_long_wavelengths": 0.331, "birefringence_at_589_nm": 0.609, "abbe_number": null, "onset_of_direct_absorption_at_1_per_μm_eV": 1.51, "onset_above_band_gap_eV": 0.2, "onset_of_direct_absorption_at_10_per_μm_eV": 1.8, "direct_absorption_at_589_nm_per_μm": 35, "efficiency_of_an_ideal_solar_cell_0.5_μm_thick_by_direct_absorption_percent": 26.5}, "structure": {"cell": {"a": 7.12, "c": 18.189}, "sites": [["Sr", "3a", 0, 0, 0], ["U", "3a", 0, 0, 0.4849], ["Sn", "3a", 0, 0, 0.2835], ["Sn", "3a", 0, 0, 0.7948], ["S", "9b", 0.0048, 0.3791, 0.2224], ["S", "9b", 0.0253, 0.7315, 0.3939]], "relaxed_in": "r²SCAN+rVV10", "starting_structure": "a calculated one from the Alexandria database"}, "ground_state": {"method": "r²SCAN+rVV10", "program": "dft", "energy_above_hull_meV_per_atom": 165, "magnetic_order": "none"}, "notes_on_the_results": {"notes": ["Every transition is moved up by 0.82 eV, which makes the least direct gap 1.49 eV, as in HSE06. The band gap in HSE06 is 1.31 eV, and without phonons nothing is absorbed between the two.", "The transition across r²SCAN+rVV10's least direct gap, at Γ, is forbidden or nearly so: its Kane energy 2|p|²/m is under 0.01 eV. The first transition at that point whose mean Kane energy is 1 eV or more lies 1.18 eV higher.", "The polarisations' onsets lie close together: their spread, from where one reaches 1 per μm to where all do, is 0.01 eV.", "Up to 8 eV, the mean ε₂, smoothed by 0.1 eV, has peaks of 13 at 2.0 eV, 10 at 4.2 eV and 10 at 5.6 eV.", "Light of 589 nm lies above the direct gap, so the index there is the real part of a complex one, which we haven't tested and which can change fast with the wavelength. The mean index doesn't rise from 656 nm to 486, where it is 4.78 and 2.81, so it has no Abbe number.", "Sunlight (AM1.5G) offers 35.7 mA/cm² above the band gap of 1.31 eV, of which a film 500 nm thick on a mirror, with no reflection at its front, absorbs 28.7 by direct transitions. With only the radiative loss of a perfect absorber with that gap, a film's efficiency would be 26.5%. That is as uncertain as the absorption near the edge.", "The shift exceeds the gap that it corrects, so the strength of the absorption near the edge is uncertain. With an empty 5f shell, the real absorption can begin far under HSE06's gap. UO₃'s begins about 1 eV under it (Wei et al., Chem. Sci. 16, 6744, 2025), and uranyl salts absorb from 2.5 eV (Skrodzki et al., Sci. Rep. 8, 11629, 2018), though our HSE06 gives UO₂F₂ a gap of 5.0 eV. If p, d or f levels of uranium form a band edge, spin–orbit coupling mixes them, which can brighten a weak or forbidden transition, though not one that parity forbids. r²SCAN+rVV10 misplaces the f levels of uranium, so the transitions from or to them are unreliable.", "Spin–orbit coupling, which is left out, narrows the least direct gap by 0.30 eV, and may move the onsets by as much. A solar cell's efficiency could be far from this one.", "The remaining notes are on the crystal's structure and ground state.", "At its size, the gap in r²SCAN+rVV10 is typically 20 to 40% too narrow, by our tests, and can be under half the real one."]}, "run_times": {"this_property": ["HSE06 single point (10 atoms, 4×4×4 k-mesh): 80 s on 16 vCPUs (Intel Xeon).", "r²SCAN+rVV10 single point with independent-particle optics (10 atoms, 5×5×5 k-mesh, 110 bands, k·p interpolation between the k-points): 2.0 min on 4 vCPUs (Intel Xeon).", "r²SCAN+rVV10 single point with independent-particle optics (10 atoms, 5×5×5 k-mesh, 1 k-point for the optics, 33 empty bands): 1.9 min on 4 vCPUs (Intel Xeon).", "Together these used 37 vCPU-minutes."]}}